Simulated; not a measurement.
{"formula": "Hf3ZrPd2", "space_group": "P4mm", "property": "plasma frequency and Fermi velocity", "method": {"name": "r²SCAN", "program": "The DFT code and BoltzTraP2 26.3.1", "known_error": "In our tests on 28 metals, its plasma frequencies missed the measured ones by 13% in the median and were mostly too high, most of all in the magnets Fe and FeSn, at 1.7 and 2.6 times the measured."}, "notes": ["BoltzTraP2 interpolated the bands from 424 irreducible k-points. The sums over the Fermi surface are at 300 K, without spin–orbit coupling. The plasma frequency is Drude's, unscreened. All electrons are taken to have one mean free path λ, which isn't calculated. Correlations that make electrons heavier are left out."], "structure": {"cell": {"a": 3.284, "c": 10.824}, "sites": [["Hf", "1a", 0, 0, 0], ["Hf", "1a", 0, 0, 0.3128], ["Hf", "1b", 0.5, 0.5, 0.4955], ["Zr", "1b", 0.5, 0.5, 0.8135], ["Pd", "1a", 0, 0, 0.6491], ["Pd", "1b", 0.5, 0.5, 0.1547]], "relaxed_in": "r²SCAN", "starting_structure": "a calculated one from the Open Quantum Materials Database"}, "values": {"plasma_frequency_eV": 4.45, "rms_fermi_velocity_1e5_m_per_s": 5.04, "resistivity_times_mean_free_path_1e-16_ohm_m2": 13.0, "lowest_plasma_frequency_eV": 3.88, "highest_plasma_frequency_eV": 4.71, "resistivity_times_mean_free_path_along_best_axis_1e-16_ohm_m2": 11.9, "resistivity_times_mean_free_path_along_worst_axis_1e-16_ohm_m2": 16.1}, "ground_state": {"method": "r²SCAN", "program": "dft", "energy_above_hull_meV_per_atom": 0, "magnetic_order": "none"}, "notes_on_the_results": {"notes": ["The plasma frequency is 4.71 eV in the ab plane and 3.88 along c, with a root mean square of 4.45. On their own k-mesh, these sums have 0.58 states per eV and atom at the Fermi level.", "The resistivity times λ is 11.9 × 10⁻¹⁶ Ω m² in the ab plane and 16.1 along c, with a harmonic mean of 13.0."]}, "run_times": {"this_property": ["r²SCAN single point with band energies, 2 runs (6 atoms, 392 k-points): 22 s (bands at 72 k-points) and 33 s (bands at 180 k-points) on 4 vCPUs (AMD EPYC).", "r²SCAN single point with band energies, 3 runs (6 atoms, 392 k-points): from 10 s (bands at 320 k-points) to 21 s (bands at 424 k-points) on 16 vCPUs (AMD EPYC), summing to 41 s.", "BoltzTraP2, band interpolation and Boltzmann transport, 3 runs (6 atoms, 4 bands): from 8 s (72 irreducible k-points) to 9 s (424 irreducible k-points) on 4 vCPUs (AMD EPYC), summing to 25 s.", "Together these used 16 vCPU-minutes."]}}